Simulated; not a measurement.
{"formula": "CeOs4P12", "space_group": "Im-3", "property": "relaxed structure and ground state", "method": {"name": "AM05", "program": "VASP 6.6.1", "in_general": "The crystal is relaxed with density functional theory in VASP, a plane-wave PAW code, using AM05, a GGA functional, with spin. DFT starts from a learned potential's guess (PET-MAD or PET-OMat) where that lies near the starting structure, and from the starting structure too where the guess goes far. A few collinear magnetic orders are tried wherever a moment survives, and the relaxation keeps the starting symmetry unless such an order lowers it. All this is at 0 K, for perfectly ordered crystals, without zero-point energy, spin–orbit coupling, a Hubbard U or long-range dispersion forces. VASP gives the energies, forces and stresses, and our own optimiser moves the atoms and the cell, with the stress corrected for the finite cutoff."}, "notes": ["Ce's 4f electrons are in the valence. Functionals often place such levels poorly, and we haven't tested AM05 on them."], "structure": {"cell": {"a": 8.026}, "sites": [["Ce", "2a", 0, 0, 0], ["Os", "8c", 0.25, 0.25, 0.25], ["P", "24g", 0, 0.144, 0.3552]], "relaxed_in": "AM05", "starting_structure": "a calculated one from the Materials Project", "before_relaxation": {"space_group": "Im-3", "cell": {"a": 8.084}, "sites": [["Ce", "2a", 0, 0, 0], ["Os", "8c", 0.25, 0.25, 0.25], ["P", "24g", 0, 0.143, 0.3555]]}}, "values": {"volume_Å3_per_atom": 15.21, "density_g_per_cm3": 8.17, "formation_energy_eV_per_atom": -0.702, "band_gap_eV": 0.22, "least_direct_gap_eV": 0.22, "magnetic_order": "none"}, "notes_on_the_results": {"notes": ["Relaxed CeOs₄P₁₂: space group Im-3, 17 atoms in the primitive cell, 15.21 Å³ per atom, 8.17 g/cm³", "Neighbours: Ce has 12 P at 3.08 Å and 8 Os at 3.48 Å. Os has 6 P at 2.34 Å and 2 Ce at 3.48 Å [OsP₆ octahedron, angles 83 to 97°]. P has 2 P at 2.31 and 2.32 Å, 2 Os at 2.34 Å and 1 Ce at 3.08 Å.", "Formation energy: −0.702 eV per atom, from fcc Ce (space group Fm-3m), hcp Os (space group P6_3/mmc) and black P (space group Cmce; measured enthalpies usually start from red P or else from white P, which lies higher).", "Magnetism: no moments survive from a start with parallel spins.", "Band gap (AM05): 0.22 eV, direct, at Γ."]}, "run_times": {"this_calculation": ["VASP, AM05 single point, 3 runs (17 atoms): from 68 s (3×3×3 k-mesh, spin-polarised, light settings) to 2.0 min (128 k-points) on 32 vCPUs (AMD EPYC), summing to 4.4 min.", "The learned potential PET-OMat, finite-difference Hessian to precondition DFT's relaxation (17 atoms): 10 s on 4 vCPUs (AMD EPYC).", "VASP, AM05 relaxation (17 atoms, 32 k-points, 3 steps): 93 s on 32 vCPUs (Intel Xeon).", "VASP, AM05 single point with band energies (17 atoms, 5×5×5 k-mesh, bands at 58 k-points): 1.7 min on 32 vCPUs (Intel Xeon).", "Together these used 4.1 vCPU-hours."]}}